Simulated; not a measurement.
{"reaction": "Ta(iPr)F4 → TaHF4 + propene", "what": "β-Hydride elimination from iPr in tetrafluoro(isopropyl)tantalum, in the gas", "ligands": {"iPr": "isopropyl"}, "about": "Each species is calculated as one uncharged molecule in vacuum, in its lowest form found, whatever its form in a real solid, liquid or vapour. Molecules are chosen to fill series, and some have never been made.", "series": ["β-Hydride elimination from X in TaF4X, in the gas"], "method": {"program": "The DFT code, in Gaussian basis sets, with all electrons and scalar relativity (X2C).", "structures": "Shapes, conformers and spins were searched with the learned potential OrbMol-v2. The lowest few of each spin were then relaxed in PBE0-D3(BJ), which also gave the harmonic vibrations. That used x2c-TZVPPall on C and H, and the energies' basis on other atoms.", "energies": "Single points on those structures, each with a search for lower electronic states, in x2c-TZVPPall (quadruple zeta from K on) with added diffuse functions, and with no counterpoise correction. Open shells are unrestricted, and so is a singlet where that lowers it. Each species has the spin that is lowest in ωB97M-V, which is the main method. ωB97M(2) is a double hybrid.", "CCSD(T)": "On restricted Hartree–Fock orbitals, in x2c-TZVPPall, plus MP2's change on going to x2c-QZVPPall with added diffuse functions. Hf to Hg instead have cc-pwCVTZ-PP and cc-pwCVQZ-PP, with core potentials. The valence is correlated, with any shells just under it, and the rest is frozen. It isn't extrapolated to a complete basis.", "thermal_terms": "An ideal gas at 1 bar, of rigid rotors with PBE0-D3(BJ)'s unscaled harmonic vibrations. The entropy of modes under about 100 cm⁻¹ is damped by Grimme's formula. Only one conformer counts, so entropies and free energies of floppy molecules are rough. All the methods share these terms, and the spin–orbit shift.", "charges_and_bond_orders": "Intrinsic charges and spin populations come from the DFT code's own form of intrinsic atomic orbitals, and bond orders are Wiberg–Mayer indices in similar orbitals.", "spin_orbit_coupling": "Its shift is that of self-consistent two-component PBE0, in a triple-zeta basis with spin–orbit core potentials on heavy atoms. A light degenerate radical has its first-order lowering instead, and a free F, Cl or Br atom has its hydride's shift plus that lowering (an atom's from the DFT code's built-in PBE atom)."}, "check_against_measurements": "This kind of step is unchecked, as the check had no such case. On 16 measured enthalpies of reductive elimination (of H2, CH4, SiH4 or a halogen, mostly from groups 13 and 14), ωB97M-V is off by a mean of 11 kJ/mol (3.7%), and passes the marks that were set beforehand.", "check_of_the_search": "Of 139 random reactions that were searched again, with 2.5 times the effort and other random starts, 0 of 263 species and 2 of 32 saddles came out over 4 kJ/mol lower. The largest fall in a barrier was 41 kJ/mol (13%). The reaction enthalpies moved by a mean of 0.1 kJ/mol (0.04%). That leaves out 1 whose repeat hadn't ended.", "products_less_reactants": {"enthalpy_at_298_K_kJ_per_mol": {"ωB97M-V": 125.5, "PBE0-D3(BJ)": 137.0, "r²SCAN-D4": 133.8, "ωB97M(2)": 131.1, "CCSD(T)": 126.9}, "agreement": "The 5 values agree on its sign. They span 11 kJ/mol, or 9% of ωB97M-V's.", "its_parts_kJ_per_mol": {"ωB97M-V electronic energy": 139.7, "spin–orbit shift": 0.2, "PBE0-D3(BJ) zero-point energy": -14.4, "heating to 298 K": 0.0}, "PBE0-D3(BJ)_entropy_at_298_K_J_per_mol_K": 156, "ωB97M-V_Gibbs_energy_at_1_bar_kJ_per_mol": {"298 K": 79, "500 K": 46, "700 K": 13}, "D3(BJ)_dispersion's_part_of_PBE0's_value_kJ_per_mol": 13.1}, "barrier": {"path": "One step, in the reactant's spin, in which a hydrogen moves from the ligand's β carbon to the centre, through a four-membered ring. No other mechanism was searched, and one may be faster.", "search": "It's the lowest found in 16 tries with the learned potential OrbMol-v2, refined in PBE0-D3(BJ). Only the potential's own saddle, which lies close by, was followed downhill to both sides.", "check_against_measurements": "This reaction counts as unchecked, as the check had too few cases like it. A check on 9 measured activation energies (of β-hydride elimination from alkyls of B, Al and Ga, and of the decay of SiH4, Si2H6 and GeH4) missed its marks, as only 5 gave a saddle in PBE0. With ωB97M-V added for such saddles, 9 of the same cases give one, and ωB97M-V is off by a mean of 10 kJ/mol (6.3%), and most on Si2H6, whose saddle lies under its products. Its changes between like molecules are 83% off, and too few are clear for a verdict.", "from_the_separate_reactants_to_the_saddle_without_tunnelling": {"enthalpy_at_298_K_kJ_per_mol": {"ωB97M-V": 134.7, "PBE0-D3(BJ)": 138.8, "r²SCAN-D4": 132.6, "ωB97M(2)": 136.6, "CCSD(T)": 138.1}, "agreement": "The 5 values agree on its sign. They span 6 kJ/mol, or 5% of ωB97M-V's.", "its_parts_kJ_per_mol": {"ωB97M-V electronic energy": 145.5, "spin–orbit shift": 0.6, "PBE0-D3(BJ) zero-point energy": -9.2, "heating to 298 K": -2.2}, "PBE0-D3(BJ)_entropy_at_298_K_J_per_mol_K": -19, "ωB97M-V_Gibbs_energy_at_1_bar_kJ_per_mol": {"298 K": 140, "500 K": 144, "700 K": 148}, "D3(BJ)_dispersion's_part_of_PBE0's_value_kJ_per_mol": -0.6}, "saddle_in_PBE0-D3(BJ)": {"imaginary_wavenumber_cm⁻¹": 458, "breaking": [{"bond": "C–H", "length_Å": 1.629, "order": 0.3}, {"bond": "Ta–C", "length_Å": 2.441, "order": 0.38}], "forming": [{"bond": "Ta–H", "length_Å": 1.807, "order": 0.54}], "moving_hydrogen's_intrinsic_charge_e": -0.13, "centre's_intrinsic_charge_e": 2.02, "atoms_Å": "Ta 0.000 0.000 0.000; C 2.054 -2.461 0.602; C 2.195 -0.977 0.432; C 2.436 -0.374 -0.784; H 1.774 -2.944 -0.335; H 3.004 -2.890 0.933; H 1.305 -2.713 1.354; H 2.429 -0.400 1.323; H 1.091 0.300 -1.409; H 2.899 0.604 -0.831; H 2.514 -0.975 -1.684; F 0.711 1.657 0.513; F -0.169 -0.790 1.701; F -0.390 -1.505 -1.046; F -1.696 0.729 -0.279"}}, "rates": {"method": "Transition-state theory for this one path, with no tunnelling or recrossing. It's capped where the step or its reverse would outrun the collisions of hard spheres 5 Å across. It's the forward rate alone, in the high-pressure limit, so a small molecule at a reactor's pressure can be far slower, and a surface far faster. The rates aren't checked against measurements, and an error of 10 kJ/mol changes one 8-fold at 300 °C. The methods share their entropies, whose error can be tenfold too, and isn't in the spread.", "200 °C": {"log10_of_the_rate_per_s": {"ωB97M-V": -2.9, "PBE0-D3(BJ)": -3.3, "r²SCAN-D4": -2.6, "ωB97M(2)": -3.1, "CCSD(T)": -3.2}, "spread_across_methods_in_powers_of_ten": 0.7, "in_ωB97M-V": {"set_by": "the saddle", "ΔH_kJ_per_mol": 134, "log10_of_the_prefactor_of_exp(−ΔH/RT)_per_s": 11.9}}, "300 °C": {"log10_of_the_rate_per_s": {"ωB97M-V": -0.2, "PBE0-D3(BJ)": -0.5, "r²SCAN-D4": 0.0, "ωB97M(2)": -0.3, "CCSD(T)": -0.5}, "spread_across_methods_in_powers_of_ten": 0.6, "in_ωB97M-V": {"set_by": "the saddle", "ΔH_kJ_per_mol": 133, "log10_of_the_prefactor_of_exp(−ΔH/RT)_per_s": 12.0}}, "400 °C": {"log10_of_the_rate_per_s": {"ωB97M-V": 1.7, "PBE0-D3(BJ)": 1.4, "r²SCAN-D4": 1.9, "ωB97M(2)": 1.6, "CCSD(T)": 1.5}, "spread_across_methods_in_powers_of_ten": 0.5, "in_ωB97M-V": {"set_by": "the saddle", "ΔH_kJ_per_mol": 133, "log10_of_the_prefactor_of_exp(−ΔH/RT)_per_s": 12.0}}}, "species": [{"species": "Ta(iPr)F4", "name": "tetrafluoro(isopropyl)tantalum", "formula": "C3H7F4Ta", "spin": "singlet", "starts_relaxed": {"by the learned potential": 24, "by DFT, until clearly higher": 2}, "in_PBE0-D3(BJ)": {"bonds_to_the_centre": [{"ligand": "iPr", "count": 1, "distances_Å": {"Ta–C": 2.131}, "bond_order": 0.9, "relaxed_force_constant_N_per_m": 218, "ligand's_intrinsic_charge_e": -0.19}, {"ligand": "F", "count": 2, "distances_Å": {"Ta–F": 1.879}, "bond_order": 0.79, "relaxed_force_constant_N_per_m": 430, "ligand's_intrinsic_charge_e": -0.49}, {"ligand": "F", "count": 2, "distances_Å": {"Ta–F": 1.857}, "bond_order": 0.84, "relaxed_force_constant_N_per_m": 455, "ligand's_intrinsic_charge_e": -0.46}], "angles_degrees": {"C–Ta–F": [89, 114, 115], "F–Ta–F": [89, 91, 92, 132, 177]}, "centre's_charge_e": {"intrinsic": 2.07, "Bader": 2.99}, "dipole_moment_D": 2.32, "highest_filled_level_eV": -8.33, "orbital_gap_eV": 6.26, "zero_point_energy_kJ_per_mol": 266.9, "entropy_at_298_K_J_per_mol_K": 448, "strongest_harmonic_infrared_bands_[cm⁻¹,km/mol]": [[646, 260], [690, 163], [713, 65], [3033, 46], [3101, 26]], "atoms_Å": "Ta 0.000 0.000 0.000; C 2.345 -1.773 0.281; C 2.062 -0.407 -0.348; C 2.497 -0.333 -1.805; H 1.811 -2.572 -0.239; H 3.413 -2.000 0.211; H 2.074 -1.814 1.339; H 2.582 0.365 0.232; H 2.275 0.636 -2.256; H 3.578 -0.489 -1.879; H 2.004 -1.099 -2.404; F 0.471 0.728 1.667; F -0.927 -1.352 0.874; F -0.415 -0.812 -1.642; F -0.545 1.655 -0.626"}}, {"species": "TaHF4", "name": "tetrafluorohydridotantalum", "formula": "HF4Ta", "spin": "singlet", "starts_relaxed": {"by the learned potential": 16, "by DFT, until clearly higher": 3}, "in_PBE0-D3(BJ)": {"bonds_to_the_centre": [{"ligand": "H", "count": 1, "distances_Å": {"Ta–H": 1.739}, "bond_order": 0.87, "relaxed_force_constant_N_per_m": 226, "ligand's_intrinsic_charge_e": -0.2}, {"ligand": "F", "count": 2, "distances_Å": {"Ta–F": 1.866}, "bond_order": 0.83, "relaxed_force_constant_N_per_m": 464, "ligand's_intrinsic_charge_e": -0.46}, {"ligand": "F", "count": 2, "distances_Å": {"Ta–F": 1.841}, "bond_order": 0.87, "relaxed_force_constant_N_per_m": 496, "ligand's_intrinsic_charge_e": -0.44}], "angles_degrees": {"F–Ta–F": [93, 126, 166], "F–Ta–H": [83, 117]}, "centre's_charge_e": {"intrinsic": 2.01, "Bader": 3.01}, "dipole_moment_D": 0.17, "highest_filled_level_eV": -10.06, "orbital_gap_eV": 7.68, "zero_point_energy_kJ_per_mol": 43.2, "entropy_at_298_K_J_per_mol_K": 340, "strongest_harmonic_infrared_bands_[cm⁻¹,km/mol]": [[223, 20], [669, 298], [733, 31], [757, 193], [1976, 124]], "atoms_Å": "Ta 0.000 0.000 0.000; H -0.518 0.851 -1.426; F -0.108 1.696 0.771; F -1.320 -0.689 1.082; F 1.815 -0.125 0.281; F -0.030 -1.471 -1.148"}}, {"species": "propene", "name": "propene", "formula": "C3H6", "smiles": "C=CC", "spin": "singlet"}], "run_times": ["search over shapes, conformers and spins, with the learned potential OrbMol-v2, 3 runs (6 to 15 atoms): 14 to 56 s each on 4 vCPUs (AMD EPYC).", "PBE0-D3(BJ) relaxations and vibrations, in the DFT code (15 atoms): 313 s on 8 vCPUs (AMD EPYC).", "single points in four functionals, with PBE0's charges and bond orders, in the DFT code, 2 runs (15 atoms): 148 to 169 s each on 8 vCPUs (AMD EPYC).", "PBE0-D3(BJ) relaxations and vibrations, in the DFT code, 2 runs (6 to 9 atoms): 12 to 268 s each on 4 vCPUs (AMD EPYC).", "single points in four functionals, with PBE0's charges and bond orders, in the DFT code, 2 runs (6 to 9 atoms): 27 to 64 s each on 4 vCPUs (AMD EPYC).", "PBE0 single points without and with spin–orbit coupling, in the DFT code, 2 runs (15 atoms): 15 to 17 s each on 8 vCPUs (AMD EPYC).", "CCSD(T) in a triple-zeta basis, and MP2 in a quadruple-zeta one, in the DFT code, 2 runs (15 atoms): 584 to 596 s each on 16 vCPUs (AMD EPYC).", "PBE0 single points without and with spin–orbit coupling, in the DFT code, 2 runs (6 to 9 atoms): 4 to 9 s each on 4 vCPUs (AMD EPYC).", "CCSD(T) in a triple-zeta basis, and MP2 in a quadruple-zeta one, in the DFT code, 2 runs (6 to 9 atoms): 7 to 41 s each on 8 vCPUs (AMD EPYC).", "search for the saddle point, with the learned potential OrbMol-v2 (15 atoms): 235 s on 4 vCPUs (Intel Xeon).", "PBE0-D3(BJ) saddle search and vibrations, in the DFT code (15 atoms): 186 s on 8 vCPUs (AMD EPYC)."]}